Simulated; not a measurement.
{"formula": "Y2AlGe", "space_group": "Amm2", "property": "plasma frequency and Fermi velocity", "method": {"name": "r²SCAN", "program": "The DFT code and BoltzTraP2 26.3.1", "known_error": "In our tests on 28 metals, its plasma frequencies missed the measured ones by 13% in the median and were mostly too high, most of all in the magnets Fe and FeSn, at 1.7 and 2.6 times the measured."}, "notes": ["BoltzTraP2 interpolated the bands from 480 irreducible k-points. The sums over the Fermi surface are at 300 K, without spin–orbit coupling. The plasma frequency is Drude's, unscreened. All electrons are taken to have one mean free path λ, which isn't calculated. Correlations that make electrons heavier are left out.", "These are the figures of the magnetic order that is given, and can change much with that order."], "caution": "The crystal's structure or ground state is in some doubt; see the notes after the results.", "structure": {"cell": {"a": 4.011, "b": 4.344, "c": 10.932}, "sites": [["Y", "2a", 0, 0, 0], ["Y", "2b", 0.5, 0, 0.2834], ["Al", "2a", 0, 0, 0.7142], ["Ge", "2b", 0.5, 0, 0.5652]], "relaxed_in": "r²SCAN", "starting_structure": "a calculated one, made by putting other elements into a structure from the Materials Project or the Crystallography Open Database and relaxing it with the learned potential PET-OMat"}, "values": {"plasma_frequency_eV": 2.38, "rms_fermi_velocity_1e5_m_per_s": 3.96, "resistivity_times_mean_free_path_1e-16_ohm_m2": 36.6, "lowest_plasma_frequency_eV": 1.01, "highest_plasma_frequency_eV": 3.81, "resistivity_times_mean_free_path_along_best_axis_1e-16_ohm_m2": 14.8, "resistivity_times_mean_free_path_along_worst_axis_1e-16_ohm_m2": 147}, "ground_state": {"method": "r²SCAN", "program": "dft", "energy_above_hull_meV_per_atom": 19, "magnetic_order": "antiferromagnetic"}, "notes_on_the_results": {"notes": ["The plasma frequency is 3.81 eV along a, 1.18 along b and 1.01 along c, with a root mean square of 2.38. On their own k-mesh, these sums have 0.33 states per eV and atom at the Fermi level.", "The resistivity times λ is 14.8 × 10⁻¹⁶ Ω m² along a, 133 along b and 147 along c, with a harmonic mean of 36.6.", "The remaining notes are on the crystal's structure and ground state.", "Only some starts reach its moments, and DFT often gives such a metal moments that the real one lacks, so this one's may not be real."]}, "run_times": {"this_property": ["r²SCAN single point with band energies, 5 runs (8 atoms, 1,080 k-points, spin-polarised): from 38 s (bands at 198 k-points) to 55 s (bands at 82 k-points) on 16 vCPUs (AMD EPYC), summing to 4.0 min.", "BoltzTraP2, band interpolation and Boltzmann transport, 3 runs (8 atoms, 12 bands): from 4 s (82 irreducible k-points) to 5 s (480 irreducible k-points) on 4 vCPUs (AMD EPYC), summing to 13 s.", "Together these used 65 vCPU-minutes."]}}